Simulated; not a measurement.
{"material": "amorphous SiO₂/largely crystalline HfO₂ with an oxide layer of 50% Ce and 50% Dy", "family": "dipole layers between amorphous silica and largely crystalline hafnia", "design": {"dopant": "Ce", "codopant": "Dy", "share": 50}, "added_cations_1e14_per_cm2": {"Ce": 3.63, "Dy": 3.63}, "method": "Learned potentials made this structure. NEP89 quenched the two films, and PET-MAD relaxed them, and then, with every mass set to 25 u, melted the middle of the stack at 5000 K, held it at 3200 K for 4.5 ps, cooled it to 1400 K in 9 ps and then to 100 K, and relaxed it. r²SCAN in our DFT code at 500 eV (PAW, Γ point, dipole correction) then relaxed it for up to 12 steps, towards 0.12 eV/Å. Atoms tagged 0 stayed where the potentials put them, and those tagged 2 moved as one body. The undoped stacks' and crystalline oxides' values were calculated beforehand in our DFT code, with the same PAW files. A threshold shift is the vacuum step of a blank, which is the same stack with a layer of HfO₂, less this stack's. The learned potential is poor for open 4f shells, so it melted Y in place of Dy, and only the DFT relaxation tells the two apart. There Dy is trivalent, with its 4f electrons held in the core, so their levels are left out of the gap.", "check_against_measurements": "This method missed its check: for six elements, differences between mean shifts were 0.32 V off, where 0.25 was allowed and predicting no change gives 0.44. That supports a large change's direction, and not its size. The other quantities are unchecked. No measured shift was compared for Ce. Measured with Dy alone, in other stacks: about −0.25 V from a 1 nm cap, of which an unknown share reached the interface (Van Elshocht et al., Journal of Vacuum Science and Technology B 27, 209, 2009).", "limits": "There is no silicon channel, gate metal or fixed charge, and the layer was put at the interface by hand. The potentials have no explicit long-range electrostatics. PET-MAD's energies favour large dipoles more than r²SCAN's do, so it probably exaggerates differences between layers. The slab's free faces can set its gap. The melt's height is fixed by an assumed volume for each oxide, which the added thickness mostly repeats.", "note": "This is one small glass. Its step scatters from glass to glass by 0.6 to 1.2 V, depending on the layer, so only the mean of many is a prediction. A state's shares are as our DFT code divides it among the atoms, and another division would give other shares.", "caution": "Some of these results are doubtful; see the notes after them.", "zero_of_the_shifts": "The blank only adds HfO₂ to HfO₂, which should shift nothing, yet its vacuum step lies 0.26 ± 0.05 V from that of the stack with no layer, for an unknown cause. So the zero of these shifts is unsure by about that much, and those from the blank were mostly more negative than the measured ones.", "threshold_shift_of_all_cells_V": {"mean": -0.493, "standard_error": 0.064, "cells": 121, "mean_from_the_stack_with_no_layer": -0.224}, "r2SCAN": {"vacuum_step_hafnia_less_silica_eV": -0.474, "slab_gap_eV": 1.153, "highest_filled_state_shares": {"O": 0.95, "Si": 0.0, "Hf": 0.05, "Ce": 0.0, "Dy": 0.0}, "lowest_empty_state_shares": {"O": 0.03, "Si": 0.0, "Hf": 0.0, "Ce": 0.96, "Dy": 0.0}, "threshold_shift_V": -1.111, "largest_force_left_eV_per_angstrom": 0.105, "dopants": {"Ce": {"effective_coordination_number": 4.13, "oxygen_bond_angstrom": 2.191, "share_of_its_oxygens_on_Si": 0.61, "share_of_its_oxygens_on_Hf": 0.56}, "Dy": {"effective_coordination_number": 5.51, "oxygen_bond_angstrom": 2.273, "share_of_its_oxygens_on_Si": 0.3, "share_of_its_oxygens_on_Hf": 0.7}}, "Si_O_Si_bridges": 41, "oxygens_on_one_Si": 15, "O_O_bonds": 0}, "structure_from_the_learned_potentials": {"cell_angstrom": [10.5, 10.5, 29.0], "elements": "O O Si O O O O Si O O O Si O O O Si O Si Si O O O O O O O Si O Si Si O O O Si O O Si O Si O Si O O O O Si O O Si O Si O O O O Si O O Si O O Si Si O O Si Si O Si Si O O O Hf O Hf O Hf Hf Hf Hf Hf O O O O O Hf O O O O O O O Hf O Hf O Hf O Hf O O Hf O Hf O Hf O O O Hf O O O O Hf O O O O O Hf O Hf Hf O O O Hf O Hf O O O O Hf O Hf O O O O O O O O Ce Ce O O Dy Dy O O O O Ce O O Dy Ce Dy O O", "tags": "0111011001111001111101001101100101010000011001100000110001111011000011011112221212222212111212112221222111221211112221221212112112111111222221211111111111111111111111", "positions_angstrom": [[8.967, 6.445, 8.063], [5.813, 2.8, 13.623], [0.789, 2.056, 10.677], [5.241, 6.501, 9.765], [9.405, 0.626, 7.949], [9.764, 6.313, 14.537], [8.932, 4.839, 10.012], [9.169, 3.607, 6.194], [5.308, 5.463, 5.235], [9.947, 5.367, 12.148], [5.872, 2.186, 10.934], [7.518, 9.373, 11.063], [3.947, 6.932, 12.016], [7.286, 8.563, 7.827], [1.901, 3.538, 7.476], [2.97, 1.482, 12.887], [8.525, 0.002, 10.407], [2.032, 4.316, 8.851], [9.698, 10.342, 9.291], [2.917, 9.407, 9.573], [4.008, 9.13, 7.316], [3.573, 4.757, 9.055], [6.119, 5.39, 7.668], [0.86, 5.498, 8.736], [3.699, 0.745, 11.353], [7.726, 3.752, 12.092], [3.455, 10.267, 8.311], [1.656, 6.186, 13.748], [5.39, 1.422, 14.5], [6.698, 5.622, 6.116], [3.082, 10.198, 5.154], [0.458, 0.669, 9.894], [2.336, 0.606, 7.487], [6.173, 3.298, 12.098], [7.866, 4.524, 5.769], [2.67, 3.836, 15.392], [9.377, 0.523, 6.322], [7.292, 7.122, 5.76], [1.704, 3.716, 5.873], [3.676, 7.601, 5.02], [1.979, 0.696, 5.892], [1.921, 1.135, 14.21], [4.262, 0.646, 13.613], [3.804, 6.419, 7.2], [4.608, 0.813, 8.834], [5.97, 5.834, 16.187], [5.975, 9.992, 10.848], [8.884, 2.026, 5.87], [8.414, 7.812, 8.737], [9.402, 3.874, 7.779], [4.685, 5.792, 8.391], [0.396, 0.261, 5.745], [1.65, 3.22, 9.983], [5.803, 6.499, 17.654], [2.661, 4.949, 5.31], [9.754, 5.168, 8.684], [0.123, 4.007, 5.512], [9.918, 2.724, 11.238], [9.144, 4.146, 11.438], [10.161, 9.277, 14.834], [7.753, 7.98, 10.212], [7.172, 8.71, 6.193], [0.226, 5.377, 13.574], [5.296, 4.67, 11.835], [8.358, 9.813, 5.824], [4.127, 9.036, 5.699], [3.829, 6.07, 5.617], [2.122, 2.226, 5.316], [5.304, 6.296, 11.408], [5.061, 0.847, 10.454], [5.762, 9.239, 5.527], [9.782, 8.764, 8.89], [0.259, 4.436, 20.288], [7.491, 3.078, 18.599], [2.13, 4.529, 18.289], [3.844, 9.356, 22.445], [0.342, 5.475, 23.925], [2.091, 1.52, 23.549], [0.976, 2.611, 15.335], [7.339, 4.112, 22.455], [5.487, 5.555, 19.74], [2.092, 6.772, 23.553], [9.082, 5.523, 21.974], [7.344, 7.92, 23.98], [9.08, 0.272, 21.962], [0.342, 7.918, 23.976], [3.845, 9.675, 20.403], [0.342, 4.109, 22.451], [9.077, 7.046, 18.163], [0.002, 4.035, 16.492], [7.296, 9.547, 20.225], [5.595, 8.242, 22.164], [9.356, 1.953, 18.761], [2.091, 5.522, 21.97], [0.602, 6.982, 19.715], [1.242, 7.969, 14.81], [7.339, 2.667, 23.978], [7.341, 9.358, 22.445], [9.088, 2.996, 22.162], [9.009, 5.786, 19.903], [9.091, 8.242, 22.161], [0.341, 9.357, 22.447], [7.336, 0.225, 23.92], [7.194, 6.756, 19.944], [9.523, 5.762, 16.588], [5.008, 4.558, 15.93], [9.087, 1.522, 23.548], [5.59, 2.996, 22.164], [2.175, 0.276, 19.792], [5.593, 5.524, 21.972], [0.595, 7.264, 16.657], [4.633, 1.634, 15.931], [0.26, 8.407, 18.384], [9.788, 1.422, 14.823], [3.843, 0.222, 23.918], [2.093, 2.993, 22.159], [0.342, 2.666, 23.971], [8.907, 0.341, 19.851], [5.589, 0.273, 21.96], [3.842, 7.917, 23.976], [7.488, 4.289, 20.351], [2.092, 8.243, 22.161], [5.666, 3.925, 18.456], [5.593, 6.771, 23.558], [7.049, 1.512, 19.764], [0.501, 3.237, 18.534], [5.59, 1.518, 23.548], [1.662, 2.055, 17.148], [5.584, 9.766, 17.952], [0.334, 0.225, 23.918], [5.449, 0.215, 19.717], [2.843, 8.76, 15.433], [2.291, 5.69, 19.89], [0.253, 9.754, 20.21], [3.877, 1.186, 18.773], [1.307, 1.97, 19.811], [7.338, 5.476, 23.936], [9.09, 6.773, 23.557], [3.838, 2.665, 23.978], [3.842, 4.109, 22.452], [2.089, 0.27, 21.965], [3.848, 4.356, 20.413], [3.842, 5.475, 23.927], [3.896, 6.767, 19.577], [1.38, 9.005, 12.844], [8.987, 4.537, 18.294], [1.9, 9.613, 18.113], [9.081, 9.701, 18.141], [7.488, 7.559, 14.106], [3.745, 4.818, 13.998], [7.604, 8.568, 15.903], [7.598, 5.629, 15.93], [7.129, 8.19, 18.253], [3.176, 8.952, 11.587], [6.566, 6.899, 12.22], [7.425, 2.04, 16.854], [3.288, 3.077, 12.842], [0.428, 3.836, 13.83], [8.242, 0.365, 16.098], [8.069, 9.24, 12.583], [5.552, 6.744, 14.876], [3.667, 10.228, 16.797], [10.413, 0.073, 13.235], [3.776, 3.219, 17.369], [1.5, 1.419, 11.969], [6.687, 0.483, 14.621]]}, "structure_after_r2SCAN": {"cell_angstrom": [10.5, 10.5, 29.0], "elements": "O O Si O O O O Si O O O Si O O O Si O Si Si O O O O O O O Si O Si Si O O O Si O O Si O Si O Si O O O O Si O O Si O Si O O O O Si O O Si O O Si Si O O Si Si O Si Si O O O Hf O Hf O Hf Hf Hf Hf Hf O O O O O Hf O O O O O O O Hf O Hf O Hf O Hf O O Hf O Hf O Hf O O O Hf O O O O Hf O O O O O Hf O Hf Hf O O O Hf O Hf O O O O Hf O Hf O O O O O O O O Ce Ce O O Dy Dy O O O O Ce O O Dy Ce Dy O O", "tags": "0111011001111001111101001101100101010000011001100000110001111011000011011112221212222212111212112221222111221211112221221212112112111111222221211111111111111111111111", "positions_angstrom": [[8.967, 6.445, 8.063], [5.772, 2.758, 13.614], [0.752, 2.049, 10.661], [5.223, 6.499, 9.766], [9.405, 0.626, 7.949], [9.68, 6.222, 14.506], [8.894, 4.828, 9.987], [9.169, 3.607, 6.194], [5.308, 5.463, 5.235], [9.925, 5.35, 12.105], [5.843, 2.177, 10.934], [7.486, 9.362, 11.053], [3.892, 6.912, 11.996], [7.286, 8.563, 7.827], [1.901, 3.538, 7.476], [2.918, 1.451, 12.859], [8.48, -0.006, 10.383], [2.026, 4.31, 8.854], [9.673, 10.336, 9.29], [2.9, 9.406, 9.561], [4.008, 9.13, 7.316], [3.568, 4.755, 9.052], [6.119, 5.39, 7.668], [0.86, 5.498, 8.736], [3.656, 0.738, 11.324], [7.693, 3.742, 12.092], [3.455, 10.267, 8.311], [1.596, 6.118, 13.748], [5.325, 1.375, 14.483], [6.698, 5.622, 6.116], [3.082, 10.198, 5.154], [0.43, 0.644, 9.908], [2.336, 0.606, 7.487], [6.136, 3.282, 12.103], [7.866, 4.524, 5.769], [2.586, 3.777, 15.375], [9.377, 0.523, 6.322], [7.292, 7.122, 5.76], [1.704, 3.716, 5.873], [3.676, 7.601, 5.02], [1.979, 0.696, 5.892], [1.86, 1.074, 14.173], [4.205, 0.606, 13.576], [3.804, 6.419, 7.2], [4.608, 0.813, 8.834], [5.9, 5.782, 16.135], [5.942, 9.978, 10.855], [8.884, 2.026, 5.87], [8.414, 7.812, 8.737], [9.402, 3.874, 7.779], [4.685, 5.792, 8.391], [0.396, 0.261, 5.745], [1.627, 3.206, 9.973], [5.713, 6.44, 17.591], [2.661, 4.949, 5.31], [9.754, 5.168, 8.684], [0.123, 4.007, 5.512], [9.869, 2.708, 11.194], [9.103, 4.13, 11.411], [10.068, 9.193, 14.774], [7.744, 7.972, 10.208], [7.172, 8.71, 6.193], [0.167, 5.31, 13.55], [5.263, 4.658, 11.84], [8.358, 9.813, 5.824], [4.127, 9.036, 5.699], [3.829, 6.07, 5.617], [2.122, 2.226, 5.316], [5.254, 6.281, 11.404], [5.035, 0.836, 10.455], [5.762, 9.239, 5.527], [9.78, 8.761, 8.897], [0.13, 4.333, 20.222], [7.379, 3.002, 18.555], [2.009, 4.418, 18.242], [3.721, 9.256, 22.389], [0.22, 5.375, 23.869], [1.968, 1.42, 23.493], [0.903, 2.551, 15.312], [7.217, 4.012, 22.399], [5.362, 5.47, 19.699], [1.97, 6.672, 23.497], [8.959, 5.423, 21.918], [7.221, 7.82, 23.924], [8.957, 0.172, 21.906], [0.219, 7.818, 23.92], [3.728, 9.584, 20.338], [0.219, 4.009, 22.395], [8.968, 6.97, 18.121], [-0.087, 3.953, 16.447], [7.181, 9.464, 20.156], [5.472, 8.142, 22.108], [9.216, 1.851, 18.649], [1.968, 5.422, 21.914], [0.496, 6.884, 19.658], [1.164, 7.906, 14.789], [7.216, 2.567, 23.922], [7.218, 9.258, 22.39], [8.966, 2.896, 22.106], [8.886, 5.697, 19.86], [8.968, 8.142, 22.105], [0.218, 9.257, 22.391], [7.213, 0.125, 23.864], [7.076, 6.669, 19.894], [9.44, 5.683, 16.562], [4.924, 4.512, 15.884], [8.965, 1.422, 23.492], [5.467, 2.896, 22.108], [2.049, 0.171, 19.753], [5.47, 5.424, 21.916], [0.504, 7.188, 16.614], [4.543, 1.585, 15.895], [0.142, 8.326, 18.356], [9.739, 1.325, 14.812], [3.72, 0.122, 23.862], [1.97, 2.893, 22.103], [0.219, 2.566, 23.915], [8.784, 0.262, 19.801], [5.466, 0.173, 21.904], [3.719, 7.817, 23.92], [7.38, 4.194, 20.29], [1.969, 8.143, 22.105], [5.558, 3.856, 18.401], [5.47, 6.671, 23.502], [6.937, 1.425, 19.702], [0.38, 3.135, 18.503], [5.467, 1.418, 23.492], [1.585, 1.947, 17.098], [5.458, 9.699, 17.902], [0.211, 0.125, 23.862], [5.321, 0.138, 19.678], [2.756, 8.695, 15.403], [2.175, 5.584, 19.843], [0.123, 9.64, 20.149], [3.748, 1.12, 18.736], [1.12, 1.839, 19.769], [7.216, 5.376, 23.88], [8.968, 6.673, 23.501], [3.716, 2.565, 23.922], [3.719, 4.009, 22.396], [1.966, 0.17, 21.91], [3.734, 4.25, 20.342], [3.719, 5.375, 23.871], [3.768, 6.661, 19.502], [1.324, 8.963, 12.81], [8.871, 4.457, 18.231], [1.777, 9.527, 18.06], [8.952, 9.625, 18.082], [7.448, 7.514, 14.078], [3.683, 4.778, 14.004], [7.518, 8.545, 15.871], [7.521, 5.58, 15.875], [7.024, 8.13, 18.227], [3.131, 8.931, 11.578], [6.512, 6.917, 12.189], [7.255, 1.993, 16.787], [3.251, 3.043, 12.838], [0.345, 3.761, 13.781], [8.15, 0.329, 16.093], [8.036, 9.233, 12.572], [5.504, 6.691, 14.814], [3.552, 10.193, 16.777], [10.359, 0.017, 13.204], [3.677, 3.149, 17.363], [1.459, 1.414, 11.951], [6.613, 0.417, 14.587]]}, "notes_on_the_results": {"known_limit": "Where our DFT code holds a lanthanide's 4f shell in the core, it uses pslibrary's PAW files with an added f projector. That projector was set by agreement with VASP, so a repeat in VASP isn't wholly independent. "}, "run_times": ["melt and quench of 2 cells with the learned potential PET-MAD, 64 runs (166 atoms): 2,069 to 6,482 s each on 4 vCPUs (AMD EPYC, Intel Xeon).", "r²SCAN relaxation in our DFT code, 128 runs (166 atoms): 449 to 12,205 s each on 16 vCPUs (AMD EPYC, Intel Xeon).", "HSE06 single point in our DFT code, 3 runs (166 atoms): 586 to 864 s each on 16 vCPUs (AMD EPYC, Intel Xeon)."]}